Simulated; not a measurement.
{"material": "amorphous Ag₂₀Te₅₁S₂₉", "family": "selector and phase-change alloys", "design": {"base": "Te", "second": "Ag", "second_percent": 20, "third": "S", "third_percent": 29, "fourth": null, "fourth_percent": 0}, "nominal_atomic_percent": {"Ag": 20.0, "S": 29.0, "Te": 51.0}, "method": "One cell of this glass, which learned potentials quenched from the melt and DFT then relaxed. One cell's values scatter about the glass's. The melts were cooled under a load, which was chosen to bring six trial glasses near their measured densities. So fast a quench leaves more disorder than a real glass has, and the composition may really crystallise or unmix. VASP then calculated the cells in r²SCAN+rVV10 at one k-point, without spin. A cell counts as relaxed if no force is over 0.15 eV/Å. A learned potential proposes how the ions follow a strain or a field, and directions in which it slides are pinned. That can leave one cell's modulus a fifth too high. The moduli are Voigt's averages, an upper bound. Neighbours are counted within 0.4 Å of the sum of their covalent radii but not across four-membered rings, and their means are over the atoms. The mean bond length averages each kind of bond's median. The formation energy is from the elements' crystals and molecules, whose runs had their own cutoff and k-meshes, with no correction. The electrons' responses are plain r²SCAN's. The spectrum is of independent electrons on a finer mesh, with the empty bands raised by HSE06's shift. Tauc's line is fitted where α is 100,000 to 400,000 per cm. The index is at 1550 nm, from that spectrum alone. The index leaves out the defects' absorption, below the Tauc gap or under 0.25 eV in r²SCAN. A nearly gapless cell's index can be a fifth from the others'.", "check_against_measurements": {"summary": "Against measurements on chalcogenide films and glasses, this method's mean error, and its root-mean-square error in a change, were: density 3% low and 4% (32 cases, and 1 with no value); Young's modulus 14% low and 20% (32 cases); index 7% high and 11% (18 cases); dielectric constant κ 4% high and 24% (8 cases, and 2 with no value); Tauc gap 22% low and 29% (27 cases). Over amorphous materials of all sorts, they were 1% high and 2% for 50 bond lengths, and 1% high and 13% for 53 coordination numbers. Between like materials the Tauc gap did no better than predicting no change. There were too few cases to judge dielectric constant κ. No formation energy or thermal conductivity was compared.", "properties": {"density": {"bar": "met", "least_change_taken_as_resolved": "10%"}, "Young's modulus": {"bar": "missed, with an error in a change of 20%, against a bar of 13% and 44% for predicting no change", "least_change_taken_as_resolved": "22%"}, "refractive index": {"bar": "missed, with an error in a change of 11%, against a bar of 3.5% and 22% for predicting no change", "least_change_taken_as_resolved": "13%"}, "mean bond length": {"bar": "missed, with an error in a change of 2.7% among films, against a bar of 2% and 22% for predicting no change", "least_change_taken_as_resolved": "4%"}, "mean coordination number": {"bar": "missed, with an error in a change of 13% (15% among films), against a bar of 10% and 69% for predicting no change", "least_change_taken_as_resolved": "17%"}}, "failed": {"Tauc gap, between like materials": "an error in a change of 29%, against a bar of 9% and 24% for predicting no change"}}, "atoms_in_the_cell": {"Ag": 20, "S": 29, "Te": 51}, "density_g_per_cm3": 5.708, "youngs_modulus_gpa": 22.179, "mean_coordination": 3.46, "mean_bond_length_angstrom": 2.742, "formation_energy_ev_per_atom": 0.079, "bulk_modulus_gpa": 27.01, "shear_modulus_gpa": 8.135, "failures": [], "structure_from_the_learned_potential": {"cubic_cell_side_angstrom": 13.895, "positions_angstrom": {"Ag": [[9.128, 12.807, 5.616], [5.672, 3.682, 11.242], [9.323, 6.729, 4.248], [10.56, 1.126, 9.489], [1.373, 11.986, 10.403], [8.39, 7.058, 8.38], [11.539, 1.956, 4.628], [12.402, 12.857, 10.281], [7.06, 13.21, 7.447], [12.468, 13.713, 13.687], [13.091, 3.238, 8.996], [1.994, 12.019, 6.505], [12.465, 10.169, 4.716], [5.808, 10.18, 3.874], [12.181, 6.27, 6.87], [6.577, 4.907, 8.382], [0.051, 3.924, 13.821], [7.684, 11.947, 2.073], [2.626, 10.167, 0.878], [2.121, 5.832, 3.852]], "S": [[2.573, 3.669, 0.133], [9.965, 8.86, 7.084], [0.152, 4.007, 6.839], [11.037, 13.48, 4.199], [4.648, 8.576, 5.65], [1.252, 9.574, 11.631], [9.662, 9.299, 10.576], [12.78, 2.002, 0.886], [3.418, 4.717, 11.051], [6.961, 9.249, 8.621], [6.167, 4.369, 2.798], [10.68, 7.547, 10.713], [0.854, 10.541, 8.339], [3.563, 0.775, 4.434], [6.407, 2.326, 13.876], [13.309, 9.945, 12.371], [0.915, 13.537, 12.338], [12.143, 2.216, 11.072], [9.481, 2.839, 12.802], [12.172, 11.843, 6.614], [1.646, 1.435, 11.7], [12.715, 10.937, 8.371], [0.089, 4.534, 2.895], [8.554, 1.693, 2.777], [10.721, 12.719, 12.14], [7.634, 5.977, 6.113], [11.07, 8.104, 5.546], [11.084, 3.739, 11.994], [4.342, 11.388, 13.355]], "Te": [[13.622, 6.495, 13.047], [4.951, 8.506, 1.81], [5.868, 6.744, 4.636], [7.313, 13.831, 12.086], [6.964, 11.106, 13.411], [12.766, 7.734, 9.3], [8.126, 2.362, 10.599], [6.673, 2.075, 7.881], [0.183, 1.907, 2.926], [13.816, 0.067, 6.389], [4.3, 12.746, 7.846], [1.1, 9.39, 5.603], [3.838, 4.993, 8.031], [7.512, 5.862, 10.926], [3.48, 5.718, 1.213], [3.058, 12.385, 3.873], [1.008, 6.607, 6.471], [7.504, 11.945, 10.015], [9.835, 2.392, 6.902], [4.173, 11.572, 10.449], [10.342, 13.022, 1.909], [13.863, 11.305, 0.589], [0.44, 0.59, 9.062], [0.241, 5.609, 10.332], [3.947, 1.583, 8.614], [10.598, 6.679, 0.285], [4.666, 9.499, 8.156], [3.555, 6.971, 10.216], [2.342, 7.693, 13.218], [3.731, 13.636, 0.516], [3.059, 2.248, 2.133], [6.452, 12.765, 4.563], [7.422, 7.783, 0.666], [4.151, 1.005, 11.653], [1.677, 8.507, 3.006], [8.71, 9.307, 3.196], [7.908, 3.321, 4.429], [5.834, 7.815, 11.844], [7.136, 4.657, 0.605], [9.738, 12.638, 8.454], [0.348, 12.714, 3.26], [8.184, 10.15, 5.854], [12.897, 7.617, 1.97], [11.524, 10.275, 2.094], [4.097, 4.505, 5.239], [9.999, 10.52, 12.768], [10.34, 4.765, 8.227], [1.743, 2.368, 5.79], [12.022, 4.619, 4.31], [6.396, 0.769, 1.946], [9.902, 4.862, 2.283]]}}, "structure_relaxed_by_dft": {"cubic_cell_side_angstrom": 14.08, "positions_angstrom": {"Ag": [[9.16, 13.389, 5.674], [5.718, 3.539, 11.832], [9.351, 6.995, 4.223], [10.727, 1.144, 9.745], [1.387, 12.309, 10.323], [8.731, 6.974, 8.65], [11.774, 1.85, 4.918], [12.435, 12.821, 10.16], [7.012, 13.487, 7.489], [12.823, 14.019, 13.692], [13.209, 3.167, 9.199], [2.122, 12.168, 6.489], [12.509, 10.313, 4.647], [6.144, 10.482, 3.747], [12.613, 6.411, 6.81], [6.585, 5.087, 8.37], [13.877, 4.129, 0.057], [7.885, 12.272, 1.965], [2.685, 10.323, 0.986], [2.039, 5.913, 4.027]], "S": [[2.302, 3.731, 0.15], [10.158, 8.843, 7.077], [0.131, 3.913, 7.051], [11.177, 13.593, 4.275], [5.039, 8.866, 5.777], [1.428, 9.64, 11.697], [9.845, 9.708, 10.65], [12.926, 2.029, 0.976], [3.506, 4.461, 11.174], [7.285, 9.114, 8.779], [6.285, 4.372, 3.037], [10.645, 7.847, 10.667], [0.861, 10.731, 8.424], [3.547, 0.849, 4.31], [6.438, 2.529, 0.106], [13.659, 10.255, 12.253], [1.014, 13.762, 12.318], [12.333, 2.168, 11.353], [9.597, 2.733, 13.03], [12.336, 11.913, 6.629], [1.828, 1.479, 11.888], [12.903, 10.962, 8.348], [0.049, 4.553, 3.105], [8.69, 1.724, 2.945], [10.995, 13.034, 12.157], [7.703, 6.071, 6.177], [11.268, 8.185, 5.494], [11.264, 3.619, 12.341], [4.458, 11.456, 13.642]], "Te": [[13.412, 6.693, 13.387], [5.144, 8.685, 1.969], [5.906, 6.771, 4.733], [7.422, 13.918, 12.187], [7.144, 11.32, 13.567], [12.838, 7.829, 9.34], [8.274, 2.443, 10.772], [6.771, 2.17, 8.099], [0.131, 1.886, 2.983], [14.066, 14.026, 6.365], [4.3, 12.934, 7.939], [1.078, 9.624, 5.469], [3.814, 4.907, 8.127], [7.329, 5.769, 11.055], [3.396, 5.683, 1.103], [3.161, 12.611, 3.793], [1.221, 7.139, 6.669], [7.581, 12.176, 9.978], [10.035, 2.406, 7.166], [4.143, 11.746, 10.429], [10.559, 13.206, 1.96], [14.067, 11.513, 0.416], [0.209, 0.517, 9.052], [13.988, 5.657, 10.551], [3.998, 1.881, 8.527], [10.593, 6.568, 0.271], [5.036, 8.887, 8.27], [3.175, 6.765, 10.958], [2.162, 7.843, 13.49], [3.864, 13.696, 0.414], [2.989, 2.227, 2.121], [6.59, 13.006, 4.629], [7.624, 8.188, 0.749], [4.264, 0.883, 11.831], [1.634, 8.476, 2.928], [8.871, 9.562, 3.201], [8.072, 3.408, 4.625], [5.693, 7.787, 11.967], [7.292, 4.63, 0.853], [9.831, 12.994, 8.405], [0.402, 12.884, 3.204], [8.583, 10.41, 6.015], [12.946, 7.695, 2.031], [11.687, 10.476, 1.981], [3.954, 4.465, 5.353], [10.289, 10.85, 12.828], [10.652, 4.925, 8.225], [1.661, 2.43, 5.918], [12.25, 4.552, 4.609], [6.599, 0.737, 2.22], [10.064, 4.914, 2.546]]}}, "run_times": ["melt and quench on the learned potential PET-MAD-S 1.6 (with VASP's single points, to correct its pressure), 6 runs (100 atoms): 7,090 to 7,393 s each on 4 vCPUs (AMD EPYC).", "r²SCAN+rVV10 relaxation in VASP, 6 runs (100 atoms): 822 to 2,060 s each on 16 vCPUs (AMD EPYC, Intel Xeon).", "a step, with no result, 4 runs: 100 to 131 s each on 16 vCPUs (AMD EPYC, Intel Xeon).", "r²SCAN+rVV10 elastic constants in VASP, 6 runs (100 atoms): 1,023 to 2,757 s each on 16 vCPUs (AMD EPYC, Intel Xeon).", "HSE06 levels in VASP, 4 runs (100 atoms): 261 to 413 s each on 16 vCPUs (AMD EPYC, Intel Xeon).", "r²SCAN optical spectrum in VASP, 4 runs (100 atoms): 406 to 899 s each on 16 vCPUs (AMD EPYC, Intel Xeon)."]}